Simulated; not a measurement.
{"material": "amorphous Ta₅₅Al₃₄Ba₁₁ oxide", "family": "optical oxide films and glasses", "design": {"base": "Ta", "second": "Ba", "second_percent": 11, "third": "Al", "third_percent": 34, "fourth": null, "fourth_percent": 0}, "nominal_atomic_percent": {"Al": 11.35, "Ba": 3.67, "O": 66.61, "Ta": 18.36}, "method": "The learned potential PET-MAD-S 1.6 cooled 6 melts of about 101 atoms (starting temperature 4200 to 4500 K) at 92 to 98 K/ps, with its pressure corrected to DFT's, to 45% of their starting temperature, and then to 300 K in a few ps. r²SCAN+rVV10 then relaxed each glass's atoms and volume at 0 K. Springs kept the hot anions from pairing. So fast a quench leaves more disorder than a real glass has, and the composition may really crystallise or unmix. VASP then calculated the cells in r²SCAN+rVV10 at one k-point, without spin. A cell counts as relaxed if no force is over 0.15 eV/Å. A learned potential proposes how the ions follow a strain or a field, and directions in which it slides are pinned. That can leave one cell's modulus a fifth too high. The moduli are Voigt's averages, an upper bound. Neighbours are counted within 1.32 times the cation's usual distance to its three nearest anions, and their means are over the cations. The mean bond length averages each kind of bond's median. The formation energy is from the elements' crystals and molecules, whose runs had their own cutoff and k-meshes, with no correction. The electrons' responses are plain r²SCAN's. The spectrum is of independent electrons on a finer mesh, with the empty bands raised by HSE06's shift. Tauc's line is fitted where α is 30,000 to 200,000 per cm, and no gap is given where it ends well below the cells' lowest transitions. The index is at 633 nm, from ε∞ in a finite field, with that spectrum's dispersion.", "check_against_measurements": {"summary": "Against measurements on dense films and bulk glasses of oxides and oxynitrides, this method's mean error, and its root-mean-square error in a change, were: density 1% low and 5% (45 cases); Young's modulus 18% low and 21% (29 cases); index 1% high and 3% (34 cases); dielectric constant κ 3% low and 37% (76 cases); Tauc gap 13% low and 23% (31 cases, and 1 with no value). Over amorphous materials of all sorts, they were 1% high and 2% for 50 bond lengths, and 1% high and 13% for 53 coordination numbers. No formation energy or thermal conductivity was compared.", "properties": {"density": {"bar": "met", "least_change_taken_as_resolved": "12%"}, "Young's modulus": {"bar": "missed, with an error in a change of 21% (23% among films), against a bar of 11% and 64% for predicting no change", "least_change_taken_as_resolved": "26%"}, "refractive index": {"bar": "missed, with an error in a change of 4.1% among films, against a bar of 3.5% and 19% for predicting no change", "least_change_taken_as_resolved": "7%"}, "dielectric constant κ": {"bar": "missed, with an error in a change of 37% (45% among films), against a bar of 15% and 90% for predicting no change", "least_change_taken_as_resolved": "57%"}, "Tauc gap": {"bar": "missed, with an error in a change of 23%, against a bar of 9% and 39% for predicting no change", "least_change_taken_as_resolved": "26%"}, "mean bond length": {"bar": "missed, with an error in a change of 2.7% among films, against a bar of 2% and 22% for predicting no change", "least_change_taken_as_resolved": "4%"}, "mean coordination number": {"bar": "missed, with an error in a change of 13% (15% among films), against a bar of 10% and 69% for predicting no change", "least_change_taken_as_resolved": "17%"}}}, "density_g_per_cm3": {"mean": 6.153, "standard_error": 0.105, "cells": 6}, "youngs_modulus_gpa": {"mean": 85.643, "standard_error": 7.168, "cells": 6}, "refractive_index": {"mean": 1.886, "standard_error": 0.017, "cells": 4}, "static_dielectric_constant": {"mean": 12.318, "standard_error": 0.375, "cells": 4}, "tauc_gap_ev": {"mean": 4.898, "standard_error": 0.042, "cells": 4}, "mean_coordination": {"mean": 5.431, "standard_error": 0.058, "cells": 6}, "mean_bond_length_angstrom": {"mean": 2.059, "standard_error": 0.012, "cells": 6}, "formation_energy_ev_per_atom": {"mean": -3.129, "standard_error": 0.004, "cells": 6}, "reuss_lower_bound_on_youngs_modulus_gpa": 73.58, "neighbours": {"Al": {"O": {"number": 4.362, "median_distance_angstrom": 1.783}}, "Ba": {"O": {"number": 8.182, "median_distance_angstrom": 2.864}}, "O": {"Al": {"number": 0.747, "median_distance_angstrom": 1.783}, "Ba": {"number": 0.447, "median_distance_angstrom": 2.864}, "Ta": {"number": 1.529, "median_distance_angstrom": 1.958}}, "Ta": {"O": {"number": 5.55, "median_distance_angstrom": 1.958}}}, "spectrum": {"note": "Near and below the gap it includes the defect states that so fast a quench leaves.", "photon_energy_ev": [3.9, 4.4, 4.9, 5.4, 5.9, 6.4, 6.9, 7.4, 7.9], "epsilon_2": [0.0, 0.002, 0.031, 0.341, 1.291, 2.472, 3.528, 3.875, 3.835]}, "notes_on_the_results": {"remarks": ["HSE06's highest filled and lowest empty levels at Γ, which may be a defect's, lie 4.64, 4.99, 4.84, 3.90 eV apart in the cells. It puts the six levels on each side of the gap 1.09 eV further apart, on average, than r²SCAN does.", "Tauc's line is fitted to the cells' mean r²SCAN spectrum of independent electrons, raised by that much, where α is 30,000 to 200,000 cm⁻¹. α first reaches 10,000 cm⁻¹ at 5.10 eV and 100,000 cm⁻¹ at 5.70 eV.", "The cells' own indices are 1.875, 1.905, 1.920, 1.843, and those cells' mean density is 6.033 g/cm³."]}, "run_times": ["melt and quench on the learned potential PET-MAD-S 1.6 (with VASP's single points, to correct its pressure), 6 runs (99 to 102 atoms): 6,246 to 14,477 s each on 4 vCPUs (AMD EPYC).", "r²SCAN+rVV10 relaxation in VASP, 6 runs (99 to 102 atoms): 476 to 2,094 s each on 16 vCPUs (AMD EPYC, Intel Xeon).", "r²SCAN response to a field in VASP, 4 runs (99 to 102 atoms): 2,259 to 3,225 s each on 16 vCPUs (AMD EPYC).", "r²SCAN+rVV10 force constants in VASP, 4 runs (99 to 102 atoms): 674 to 1,006 s each on 16 vCPUs (AMD EPYC, Intel Xeon).", "r²SCAN+rVV10 elastic constants in VASP, 6 runs (99 to 102 atoms): 828 to 1,656 s each on 16 vCPUs (AMD EPYC, Intel Xeon).", "HSE06 levels in VASP, 4 runs (99 to 102 atoms): 289 to 474 s each on 16 vCPUs (AMD EPYC, Intel Xeon).", "r²SCAN optical spectrum in VASP, 4 runs (99 to 102 atoms): 721 to 909 s each on 16 vCPUs (AMD EPYC, Intel Xeon)."]}